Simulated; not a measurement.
{"formula": "BeBr2·H2O", "space_group": "Cmc2_1", "property": "band gap", "method": {"name": "HSE06, without phonons or spin–orbit coupling, but for the values that name the coupling", "program": "dft", "known_error": "In our tests on crystals other than halides to which it gave 4 to 6 eV, HSE06 missed 14 measured band gaps by 0.4 eV on average, nearly always too narrow, and 28 edges of absorption by as much, either way."}, "notes": ["Coordinates of k are in the reciprocal axes of the conventional cell."], "values": {"band_gap_eV": 5.6, "gap_type": "indirect", "valence_top_at": "zone-boundary point k = (1, 0, 0)", "conduction_bottom_at": "Γ", "least_direct_gap_eV": 5.87, "least_direct_gap_at": "Γ", "band_gap_with_spin_orbit_eV": 5.58}, "structure": {"cell": {"a": 13.322, "b": 6.536, "c": 4.677}, "sites": [["Be", "4a", 0, 0.1444, 0], ["O", "4a", 0, 0.1168, 0.3621], ["H", "8b", 0.0597, 0.184, 0.4619], ["Br", "8b", 0.1364, 0.2644, 0.8457]], "relaxed_in": "r²SCAN+rVV10", "starting_structure": "a calculated one from the Alexandria database"}, "ground_state": {"method": "r²SCAN+rVV10", "program": "dft", "energy_above_hull_meV_per_atom": 59, "band_gap_eV": 4.87, "magnetic_order": "none"}, "notes_on_the_results": {"notes": ["The gap with spin–orbit coupling is HSE06's, less the 0.02 eV that the coupling takes from the gap in r²SCAN on this structure."]}, "run_times": {"this_property": ["HSE06 single point with band energies (12 atoms, 32 k-points, bands at 1 k-point): 22 s on 16 vCPUs (Intel Xeon).", "r²SCAN single point, 2 runs (12 atoms): 11 s (48 k-points) and 19 s (192 k-points) on 4 vCPUs (Intel Xeon).", "r²SCAN single point with band energies, 2 runs (12 atoms, 48 k-points): 8 s (bands at 8 k-points) and 21 s (bands at 77 k-points) on 4 vCPUs (Intel Xeon).", "r²SCAN+SOC single point with band energies (12 atoms, 48 k-points, with a search for the band edges over many further k-points): 20 s on 16 vCPUs (Intel Xeon).", "Together these used 15 vCPU-minutes.", "Of these, the runs added for a study of the band edges with spin–orbit coupling (methods run: r²SCAN, r²SCAN+SOC) used 9.3 vCPU-minutes.", "A calculation may also rest on runs that weren't added for it."]}}